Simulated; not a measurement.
{"formula": "KNiF3", "space_group": "Pm-3m", "property": "the elastic constants, and the bulk, shear and Young's moduli, in a hybrid", "method": {"name": "small strains in a hybrid, starting from the crystal as relaxed in HSEsol", "program": "dft", "run_in": "HSEsol", "as_run": ["The DFT code strained the relaxed crystal in HSEsol. Its stresses aren't corrected for its coarse k-mesh, since we make no such correction for a magnetic insulator."], "in_general": "The crystal is strained slightly along each independent direction, in the hybrid that relaxed it and its own magnetic order. Each cell's atoms are relaxed on a coarse k-mesh, and r²SCAN's change of stress on a fine one corrects for that, except in a magnetic or correlated insulator, or where a strain nearly closes r²SCAN's gap. The moduli are Hill's means at 0 K. The DFT code relaxes the crystal and each strained cell's atoms, and gives the stresses. Our own scripts combine them and fit the constants."}, "notes": ["The DFT code strained the relaxed crystal in HSEsol. Its stresses aren't corrected for its coarse k-mesh, since we make no such correction for a magnetic insulator."], "values": {"bulk_modulus_in_GPa": 92, "shear_modulus_in_GPa": 48, "Young's_modulus_in_GPa": 122}, "structure": {"cell": {"a": 3.969}, "sites": [["K", "1a", 0, 0, 0], ["Ni", "1b", 0.5, 0.5, 0.5], ["F", "3c", 0, 0.5, 0.5]], "relaxed_in": "HSEsol", "starting_structure": "a measured one from the Crystallography Open Database"}, "notes_on_the_results": {"notes": ["Elastic constants in GPa (atoms relaxed under strains of about 1%): C₁₁ = 176, C₁₂ = 49.7, C₄₄ = 39.4.", "A polycrystal, by Hill's mean: bulk modulus 91.7 GPa, shear modulus 47.6 GPa, Young's modulus 122 GPa, Poisson's ratio 0.28."]}, "run_times": {"this_calculation": ["HSEsol relaxation in a fixed cell for the elastic constants, 3 runs (10 atoms, 3×3×3 k-mesh, spin-polarised, 1 step): 18 to 41 s each on 16 vCPUs, summing to 81 s."]}}